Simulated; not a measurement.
{"formula": "MnPd5Au2", "space_group": "I4/mmm", "property": "orbital make-up of the electronic states", "method": {"name": "r²SCAN, with Löwdin's projections of the states", "program": "our DFT code", "known_error": "In our tests on 61 crystals, our DFT code and VASP agreed within 0.05 eV on a centre and 1 point on a share nine times in ten, but another choice of orbitals often changes a share by 10 to 60% of itself, and typically moves a centre by 0.1 eV, or by 0.3 for an early metal's d and 0.7 for a metal's p."}, "notes": ["Our DFT code projects the states on free atoms' orbitals, made orthogonal by Löwdin's method, and our own script averages over energy, so counts and shares are approximate.", "A shell's centre is the mean energy of the middle 80% of its filled states, over all its element's atoms, and its marks are the means around their 10% and 90% points. Its count includes its share of the bonds, so a formally empty shell has one too.", "Energies are from the Fermi level, and states are counted down to −12 eV. A shell may have gaps between its marks, so its centre is a mean and needn't be a level. Weight in a distant band can pull a mark far out, and the centre too.", "Densities of states are of both spins, and are converged to about 5%, except beside narrow peaks and in dips. Those at the Fermi level are averaged over about 0.1 eV, so beside a steep edge they take in its tail.", "The rest of the states lies in shells that aren't named, such as most elements' outer s, or in no orbital, as between the atoms. Most metals' empty p shells aren't projected on, so their neighbours' counts and shares take in part of that weight.", "These states are calculated without spin–orbit coupling, which would split Au 5d.", "The remaining notes are on the crystal's structure and ground state.", "r²SCAN can give a metal moments that are too large, or that the real one lacks, and can choose the wrong order."], "values": {"filled_shells": {"Mn 3d": {"electrons_per_atom": 5.4, "centre_eV": -3.22, "lower_mark_eV": -5.1, "upper_mark_eV": -1.4}, "Pd 4d": {"electrons_per_atom": 9.4, "centre_eV": -2.36, "lower_mark_eV": -4.8, "upper_mark_eV": -0.6}, "Au 5d": {"electrons_per_atom": 9.7, "centre_eV": -4.32, "lower_mark_eV": -5.5, "upper_mark_eV": -1.6}}, "states_at_the_fermi_level_per_eV_per_atom": 0.58, "mean_states_per_eV_per_atom_in_ranges_from_the_fermi_level": {"−1.5 to 0 eV": 1.5, "−0.3 to 0 eV": 0.82, "0 to 0.3 eV": 0.43, "0 to 1.5 eV": 0.33}, "shares_at_the_fermi_level_percent": {"Pd 4d": 77, "Au 5d": 4, "Mn 3d": 2, "the rest": 17}, "states_at_the_fermi_level_per_eV_per_atom_of_its_element": {"Mn 3d": 0.078, "Pd 4d": 0.71, "Au 5d": 0.1}}, "structure": {"cell": {"a": 5.639, "c": 7.819}, "sites": [["Mn", "2a", 0, 0, 0], ["Pd", "2b", 0, 0, 0.5], ["Pd", "8f", 0.25, 0.25, 0.25], ["Au", "4c", 0, 0.5, 0]], "relaxed_in": "r²SCAN", "starting_structure": "a calculated one from the Alexandria database"}, "ground_state": {"method": "r²SCAN", "program": "our DFT code", "energy_above_hull_meV_per_atom": 7, "magnetic_order": "antiferromagnetic"}, "notes_on_the_results": {"notes": ["Within 1.5 eV of the Fermi level the density of states, per eV and atom and averaged over about 0.1 eV, is highest (1.81) at −1.40 eV. Within 1.5 eV of the Fermi level it is lowest (0.24) at +1.35 eV.", "The remaining notes are on the crystal's structure and ground state.", "The crystal lies 7 meV per atom above another structure of this formula, one built by analogy with a form of Mg₂MnPd₅, in space group Pbam."]}, "run_times": {"this_property": ["Our DFT code, r²SCAN single point with density of states (16 atoms, 245 k-points, 1,296-point k-mesh for the density of states, spin-polarised): 2.9 min on 16 vCPUs (Intel Xeon)."]}}